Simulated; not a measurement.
{"formula": "Sc2PtS", "space_group": "Cmcm", "property": "plasma frequency and Fermi velocity", "method": {"name": "r²SCAN", "program": "The DFT code and BoltzTraP2 26.3.1", "known_error": "In our tests on 28 metals, its plasma frequencies missed the measured ones by 13% in the median and were mostly too high, most of all in the magnets Fe and FeSn, at 1.7 and 2.6 times the measured."}, "notes": ["BoltzTraP2 interpolated the bands from 624 irreducible k-points. The sums over the Fermi surface are at 300 K, without spin–orbit coupling. The plasma frequency is Drude's, unscreened. All electrons are taken to have one mean free path λ, which isn't calculated. Correlations that make electrons heavier are left out."], "values": {"plasma_frequency_eV": 3.87, "rms_fermi_velocity_1e5_m_per_s": 4.67, "resistivity_times_mean_free_path_1e-16_ohm_m2": 17.2, "lowest_plasma_frequency_eV": 1.71, "highest_plasma_frequency_eV": 4.69, "resistivity_times_mean_free_path_along_best_axis_1e-16_ohm_m2": 12.3, "resistivity_times_mean_free_path_along_worst_axis_1e-16_ohm_m2": 58.4}, "structure": {"cell": {"a": 3.615, "b": 21.162, "c": 3.862}, "sites": [["Sc", "4c", 0, 0.069, 0.25], ["Sc", "4c", 0, 0.3181, 0.25], ["Pt", "4c", 0, 0.4499, 0.25], ["S", "4c", 0, 0.1933, 0.25]], "relaxed_in": "r²SCAN", "starting_structure": "a calculated one from the Alexandria database"}, "ground_state": {"method": "r²SCAN", "program": "dft", "energy_above_hull_meV_per_atom": 28, "magnetic_order": "none"}, "notes_on_the_results": {"notes": ["The plasma frequency is 4.69 eV along a, 4.47 along c and 1.71 along b, with a root mean square of 3.87. On their own k-mesh, these sums have 0.48 states per eV and atom at the Fermi level.", "The resistivity times λ is 12.3 × 10⁻¹⁶ Ω m² along a, 13.2 along c and 58.4 along b, with a harmonic mean of 17.2."]}, "run_times": {"this_property": ["r²SCAN single point with band energies (8 atoms, 432 k-points, bands at 108 k-points): 23 s on 4 vCPUs (AMD EPYC).", "r²SCAN single point with band energies, 4 runs (8 atoms, 432 k-points): from 10 s (bands at 265 k-points) to 18 s (bands at 320 k-points) on 16 vCPUs (AMD EPYC), summing to 53 s.", "BoltzTraP2, band interpolation and Boltzmann transport, 3 runs (8 atoms): from 5 s (4 bands, 108 irreducible k-points) to 6 s (5 bands, 265 irreducible k-points) on 4 vCPUs, summing to 16 s.", "Together these used 17 vCPU-minutes."]}}